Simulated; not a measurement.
{"formula": "La2MgMnO6", "space_group": "R-3", "property": "infrared spectrum", "method": {"name": "r²SCAN+U (U = 1.7 eV on Mn), from the harmonic vibrations at Γ and the Born charges, with those charges from Berry phases, and with the electronic permittivity in HSE06", "program": "dft", "known_error": "In our tests of r²SCAN on 200 measured infrared and Raman lines of 41 crystals, half of the frequencies were within 1.6% and nine in ten within 7%, soft ones worst, but no intensity was compared with a measurement; none of those tests was on a magnet."}, "notes": ["By symmetry, the optical modes are 4Ag + 4Eg, seen in Raman spectra alone; and 5Au + 5Eu, seen in infrared spectra alone.", "Only a few kinds of bond are examined in naming a mode's motion, so it may also stretch others.", "The magnetic order has less symmetry than the atoms, and the modes are averaged over its domains, so any splitting that it causes is left out.", "The lines are at their harmonic, transverse frequencies. Stability away from Γ wasn't calculated. Intensities are areas, averaged over directions and for a mole of the formula as it's written. A relative one has the largest as 100, and is null where symmetry forbids the line. Brackets give the direction of the field that is absorbed. Only the main shares of the kinetic energy are given.", "The remaining notes are on the crystal's structure and ground state.", "In our tests on oxides, the gap in r²SCAN with a U missed measured ones by 0.5 eV on average, and was about as often too wide as too narrow.", "r²SCAN+U can choose the wrong magnetic order, or give one to a crystal that really has none."], "caution": "Some of these results are doubtful; see the notes after them.", "structure": {"cell": {"a": 5.517, "c": 13.282}, "sites": [["La", "6c", 0, 0, 0.2505], ["Mg", "3a", 0, 0, 0], ["Mn", "3b", 0, 0, 0.5], ["O", "18f", 0.0138, 0.4483, 0.2479]], "relaxed_in": "r²SCAN+U (U = 1.7 eV on Mn)", "starting_structure": "a calculated one from the Materials Project"}, "values": {"infrared_active_lines": 10, "strongest_line_cm-1": 377, "its_intensity_km_per_mol": 2139, "total_intensity_km_per_mol": 9280, "highest_polar_longitudinal_frequency_cm-1": 717, "lines": [{"frequency_cm-1": 46, "symmetry": "Eg", "relative_intensity": null, "raman_active": true, "kinetic_energy": "O 84%, La 16%"}, {"frequency_cm-1": 120, "symmetry": "Ag", "relative_intensity": null, "raman_active": true, "kinetic_energy": "La 99%"}, {"frequency_cm-1": 129, "symmetry": "Au (∥ c)", "relative_intensity": 42, "raman_active": false, "kinetic_energy": "O 46%, La 37%"}, {"frequency_cm-1": 164, "symmetry": "Eg", "relative_intensity": null, "raman_active": true, "kinetic_energy": "La 84%, O 16%"}, {"frequency_cm-1": 171, "symmetry": "Eu (⊥ c)", "relative_intensity": 73, "raman_active": false, "kinetic_energy": "O 43%, La 35%, Mn 18%"}, {"frequency_cm-1": 258, "symmetry": "Ag", "relative_intensity": null, "raman_active": true, "kinetic_energy": "O 100%"}, {"frequency_cm-1": 275, "symmetry": "Eu (⊥ c)", "relative_intensity": 5, "raman_active": false, "kinetic_energy": "O 91%"}, {"frequency_cm-1": 358, "symmetry": "Au (∥ c)", "relative_intensity": 38, "raman_active": false, "kinetic_energy": "Mg 49%, O 41%"}, {"frequency_cm-1": 377, "symmetry": "Eu (⊥ c)", "relative_intensity": 100, "raman_active": false, "kinetic_energy": "Mg 72%, O 26%"}, {"frequency_cm-1": 393, "symmetry": "Au (∥ c)", "relative_intensity": 1, "raman_active": false, "kinetic_energy": "O 82%, Mg 17%"}, {"frequency_cm-1": 397, "symmetry": "Ag", "relative_intensity": null, "raman_active": true, "kinetic_energy": "O 99%"}, {"frequency_cm-1": 423, "symmetry": "Au (∥ c)", "relative_intensity": 4, "raman_active": false, "kinetic_energy": "Mn 50%, O 26%, Mg 25%"}, {"frequency_cm-1": 434, "symmetry": "Eu (⊥ c)", "relative_intensity": 57, "raman_active": false, "kinetic_energy": "Mn 55%, O 31%"}, {"frequency_cm-1": 443, "symmetry": "Eg", "relative_intensity": null, "raman_active": true, "kinetic_energy": "O 100%"}, {"frequency_cm-1": 546, "symmetry": "Eg", "relative_intensity": null, "raman_active": true, "kinetic_energy": "O 100%", "motion": "stretches Mn–O"}, {"frequency_cm-1": 579, "symmetry": "Au (∥ c)", "relative_intensity": 46, "raman_active": false, "kinetic_energy": "O 84%", "motion": "stretches Mn–O"}, {"frequency_cm-1": 603, "symmetry": "Eu (⊥ c)", "relative_intensity": 67, "raman_active": false, "kinetic_energy": "O 89%", "motion": "stretches Mn–O"}, {"frequency_cm-1": 720, "symmetry": "Ag", "relative_intensity": null, "raman_active": true, "kinetic_energy": "O 100%", "motion": "stretches Mn–O"}]}, "ground_state": {"method": "r²SCAN+U", "program": "dft", "energy_above_hull_meV_per_atom": 0, "magnetic_order": "antiferromagnetic"}, "notes_on_the_results": {"notes": ["The field's k-mesh was a little too coarse. So HSE06's response is corrected by half of the change that PBEsol+U shows from that mesh to a converged one, since HSE06's electronic permittivity changed by about that share in our tests. Uncorrected, the mean electronic permittivity is 4.76. In our tests HSE06's electronic permittivity was 5% below the measured one in MnO, and 7 to 25% below PBEsol+U's in four oxides.", "The Born charges, as means over directions and each element's atoms, are 4.31 for La, 2.56 for Mg, 3.68 for Mn and −2.48 for O. A line's dipole needn't follow from the mean Born charges, since their principal values run from −3.14 to −2.06 for O."]}, "run_times": {"this_property": ["r²SCAN+U finite-difference Γ-point phonons with their ground state (20 atoms, 36 k-points, spin-polarised): 26 min on 16 vCPUs (AMD EPYC).", "r²SCAN+U single point with Berry-phase polarisation, 31 runs (20 atoms, 60 k-points, spin-polarised): 51 to 88 s each on 16 vCPUs (AMD EPYC), summing to 37 min.", "HSE06 single point (20 atoms, 12 k-points, spin-polarised): 26 s on 16 vCPUs (AMD EPYC).", "HSE06 DFPT permittivity and Born charges with their ground state (20 atoms, 12 k-points, spin-polarised): 14 min on 16 vCPUs (AMD EPYC).", "PBEsol+U single point (20 atoms, 36 k-points, spin-polarised): 16 s on 4 vCPUs (AMD EPYC).", "PBEsol+U single point (20 atoms, 168 k-points, spin-polarised): 14 s on 16 vCPUs (AMD EPYC).", "PBEsol+U single point with band energies, 3 runs (20 atoms, 168 k-points, spin-polarised): from 13 s (bands at 15 k-points) to 30 s (bands at 155 k-points) on 16 vCPUs (AMD EPYC), summing to 63 s.", "PBEsol+U DFPT permittivity and Born charges with their ground state, 2 runs (20 atoms, spin-polarised): 47 s (12 k-points) and 3.8 min (64 k-points, 64-point k-mesh for the field's response in a reduced basis) on 16 vCPUs (AMD EPYC).", "Together these used 22 vCPU-hours."]}}